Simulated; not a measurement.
{"material": "amorphous Ta₀.₈Zr₀.₂O₂.₄ on Si", "family": "amorphous insulators on silicon, germanium and other cubic channels", "design": {"channel": "Si", "host": "Ta", "guest": "Zr", "share": 0.2, "nitrogen": 0}, "what": "one periodic stack of amorphous Ta₀.₈Zr₀.₂O₂.₄ and Si(001), with two interfaces", "formula": "Ta24Zr6O88Si88", "method": "A stack is periodic, with two abrupt interfaces on Si(001), and has no native oxide, interlayer, hydrogen or fixed charge. The insulator has just enough extra anions to take the electrons of the faces' cut bonds. The insulator was melted and quenched between the faces by the learned potential PET-MAD, with every mass set to 25 u, under restraints that keep the channel whole, its back bonds free of anions, the anions apart and the film unpolarised. Then r²SCAN relaxed it for up to about eight steps at one k-point, with the channel's inner planes held, and lined up the two sides by the potentials at their atoms. The insulator's edges are medians over 6 cells of the glass alone, which PET-MAD quenched and r²SCAN relaxed. They are from PBE0 with 1/ε∞ of exact exchange, in one snapshot of PET-MAD's zero-point and 300 K vibrations. The channel's edges are HSE06's at r²SCAN's lattice, with the valence edge raised as spin–orbit coupling raises r²SCAN's. The code is our DFT code, but for the channel's lattice and spin–orbit shift and the glass's ε∞, which are VASP's.", "check_against_measurements": {"summary": "This method failed its check, against internal photoemission from one group on 12 channels and photoemission from seven groups on silicon. Between channels, a change in the insulator's conduction edge over the channel's valence edge was 0.68 eV off (root mean square), where 0.5 was allowed and predicting no change gives 0.70. A change of insulator was 0.69 eV off for electrons, against 0.64, and 0.87 for holes, against 0.92. Without silica, both were about twice as far off as predicting no change. Against internal photoemission, the conduction edges of insulators other than silica lay 0.5 eV too low on silicon, on average, and 0.5 eV too high on germanium. Barriers for holes were 0.7 eV too high on average, and Al₂O₃'s and HfO₂'s on silicon 0.9 to 2.3 eV too high. Nine of the alloy channels weren't compared, SiGe among them. The channel's gap, which the barrier for electrons subtracts, is unchecked, as are the density, the permittivity and the bonds.", "properties": {}}, "caveats": ["The potential feels no long-range field, and it sets where the ions near the interface end up, and so the interface's dipole. Melting eight pairs again in r²SCAN moved their mean barriers by up to 0.7 eV, and the standard errors leave that out.", "A stack has a gap if r²SCAN gives it over 0.3 eV at its one k-point. The others are averaged in, and the mean is unsound if they are the majority.", "By our own rule, a cell is partly crystallised if its cations' strongest Bragg peak is over half a perfect crystal's. Glassy ones have 0.15 to 0.4 of it, and some lie between.", "The hybrid's gaps of these glasses can miss those of real films by about 2 eV either way. Silica's is 9.9 eV against a measured 8.9 (Afanas'ev and Stesmans, 2000)."], "against_photoemission": "This very pair wasn't compared. In the check's Ta₂O₅ on Si, the barrier for holes is 0.53 eV above one group's measured value. This design may miss by another amount.", "this_stack": {"electron_barrier_ev": 0.852, "hole_barrier_ev": 3.593, "r2scan_gap_at_one_k_point_ev": 0.982}, "mean_of_all_stacks": {"electron_barrier_ev": 0.73, "hole_barrier_ev": 3.716, "percent_with_a_gap": 100.0}, "partly_crystallised": false, "strongest_bragg_peak_of_the_cations": 0.32, "mean_atom_of_the_channel_faces": {"bonds_to_insulator_anions": 2.0, "bonds_to_insulator_cations": 0.0, "bonds_along_the_face": 0.0, "share_with_under_four_bonds": 0.0}, "largest_force_left_ev_angstrom": 0.102, "quench_ps": 13.8, "structure_from_learned_potential": {"lattice_angstrom": [[10.88, 0.0, 0.0], [0.0, 10.88, 0.0], [0.0, 0.0, 31.832]], "sites_fractional": [["Si", 0.9705, 0.9869, 0.4282], ["Si", 0.277, 0.2797, 0.4299], ["Si", 0.0281, 0.5199, 0.4273], ["Si", 0.2261, 0.7291, 0.4253], ["Si", 0.5126, 0.0133, 0.4334], ["Si", 0.7219, 0.2156, 0.4287], ["Si", 0.4752, 0.4885, 0.4261], ["Si", 0.7763, 0.7716, 0.4342], ["Si", 0.1282, 0.3733, 0.3852], ["Si", 0.3752, 0.1243, 0.3885], ["Si", 0.118, 0.8779, 0.3862], ["Si", 0.3685, 0.6242, 0.3824], ["Si", 0.6229, 0.3727, 0.3882], ["Si", 0.8654, 0.1205, 0.3833], ["Si", 0.6232, 0.8701, 0.3901], ["Si", 0.8749, 0.6258, 0.3886], ["Si", 0.998, 0.248, 0.3432], ["Si", 0.2485, 0.0013, 0.3442], ["Si", 0.9971, 0.7491, 0.3428], ["Si", 0.2476, 0.4974, 0.3404], ["Si", 0.4995, 0.249, 0.3433], ["Si", 0.7427, 0.9933, 0.3421], ["Si", 0.5009, 0.7502, 0.3434], ["Si", 0.7494, 0.4991, 0.3448], ["Si", 0.125, 0.125, 0.2991], ["Si", 0.375, 0.375, 0.2991], ["Si", 0.125, 0.625, 0.2991], ["Si", 0.375, 0.875, 0.2991], ["Si", 0.625, 0.125, 0.2991], ["Si", 0.875, 0.375, 0.2991], ["Si", 0.625, 0.625, 0.2991], ["Si", 0.875, 0.875, 0.2991], ["Si", 0.0, 0.0, 0.2563], ["Si", 0.25, 0.25, 0.2563], ["Si", 0.0, 0.5, 0.2563], ["Si", 0.25, 0.75, 0.2563], ["Si", 0.5, 0.0, 0.2563], ["Si", 0.75, 0.25, 0.2563], ["Si", 0.5, 0.5, 0.2563], ["Si", 0.75, 0.75, 0.2563], ["Si", 0.125, 0.375, 0.2136], ["Si", 0.375, 0.125, 0.2136], ["Si", 0.125, 0.875, 0.2136], ["Si", 0.375, 0.625, 0.2136], ["Si", 0.625, 0.375, 0.2136], ["Si", 0.875, 0.125, 0.2136], ["Si", 0.625, 0.875, 0.2136], ["Si", 0.875, 0.625, 0.2136], ["Si", 0.0, 0.25, 0.1709], ["Si", 0.25, 0.0, 0.1709], ["Si", 0.0, 0.75, 0.1709], ["Si", 0.25, 0.5, 0.1709], ["Si", 0.5, 0.25, 0.1709], ["Si", 0.75, 0.0, 0.1709], ["Si", 0.5, 0.75, 0.1709], ["Si", 0.75, 0.5, 0.1709], ["Si", 0.125, 0.125, 0.1282], ["Si", 0.375, 0.375, 0.1282], ["Si", 0.125, 0.625, 0.1282], ["Si", 0.375, 0.875, 0.1282], ["Si", 0.625, 0.125, 0.1282], ["Si", 0.875, 0.375, 0.1282], ["Si", 0.625, 0.625, 0.1282], ["Si", 0.875, 0.875, 0.1282], ["Si", 0.0038, 0.9981, 0.085], ["Si", 0.2519, 0.2461, 0.086], ["Si", 0.0031, 0.5016, 0.0855], ["Si", 0.2496, 0.7469, 0.0855], ["Si", 0.507, 0.9977, 0.0853], ["Si", 0.7533, 0.2427, 0.0862], ["Si", 0.5033, 0.4998, 0.0865], ["Si", 0.7491, 0.7501, 0.0844], ["Si", 0.1316, 0.3757, 0.0443], ["Si", 0.3817, 0.1227, 0.0443], ["Si", 0.1273, 0.8712, 0.0419], ["Si", 0.3796, 0.6245, 0.0441], ["Si", 0.6271, 0.369, 0.0462], ["Si", 0.8787, 0.1209, 0.0421], ["Si", 0.6306, 0.8778, 0.0395], ["Si", 0.8778, 0.6265, 0.0425], ["Si", 0.9869, 0.2703, 0.004], ["Si", 0.2805, 0.9751, 0.0034], ["Si", 0.9807, 0.77, 0.9987], ["Si", 0.2796, 0.4769, 0.0028], ["Si", 0.4857, 0.2682, 0.0023], ["Si", 0.7772, 0.9832, 0.9953], ["Si", 0.483, 0.7663, 0.0009], ["Si", 0.7733, 0.4706, 0.0061], ["O", 0.3471, 0.9601, 0.5778], ["O", 0.4348, 0.5777, 0.6259], ["O", 0.8729, 0.2012, 0.7994], ["O", 0.1467, 0.961, 0.6408], ["O", 0.3861, 0.8674, 0.8432], ["O", 0.3828, 0.373, 0.9901], ["O", 0.9139, 0.0901, 0.6829], ["Ta", 0.6076, 0.5811, 0.9195], ["O", 0.5486, 0.2108, 0.9609], ["Ta", 0.6857, 0.8158, 0.7709], ["O", 0.0606, 0.8915, 0.727], ["O", 0.8788, 0.8745, 0.9855], ["Ta", 0.6376, 0.1487, 0.9119], ["O", 0.7206, 0.7138, 0.7234], ["O", 0.2263, 0.54, 0.9607], ["O", 0.7315, 0.0478, 0.9518], ["O", 0.9246, 0.7267, 0.7906], ["Ta", 0.3534, 0.7004, 0.8574], ["O", 0.0393, 0.988, 0.814], ["Zr", 0.5187, 0.1939, 0.678], ["O", 0.2214, 0.2325, 0.4756], ["O", 0.029, 0.0052, 0.9058], ["O", 0.6961, 0.2132, 0.7322], ["Ta", 0.8606, 0.7022, 0.8486], ["O", 0.3495, 0.3285, 0.8199], ["Ta", 0.8047, 0.5608, 0.7183], ["O", 0.7568, 0.4708, 0.4644], ["O", 0.9731, 0.3321, 0.7258], ["O", 0.7337, 0.7155, 0.4793], ["O", 0.1023, 0.2867, 0.8032], ["O", 0.1807, 0.7782, 0.7894], ["Ta", 0.0622, 0.6656, 0.7572], ["O", 0.2828, 0.5261, 0.8757], ["O", 0.5511, 0.0144, 0.7076], ["O", 0.3726, 0.7245, 0.547], ["O", 0.4615, 0.3665, 0.6828], ["O", 0.3736, 0.6359, 0.8012], ["O", 0.7853, 0.4654, 0.5414], ["O", 0.0384, 0.7045, 0.957], ["O", 0.042, 0.2195, 0.9602], ["O", 0.284, 0.7847, 0.4671], ["O", 0.3765, 0.3849, 0.444], ["Ta", 0.125, 0.6089, 0.9167], ["O", 0.9983, 0.2111, 0.8791], ["O", 0.0632, 0.5194, 0.7829], ["O", 0.1823, 0.167, 0.569], ["O", 0.1418, 0.1049, 0.7396], ["O", 0.5337, 0.0642, 0.8033], ["Ta", 0.0984, 0.3436, 0.6763], ["O", 0.2724, 0.0628, 0.8824], ["O", 0.5418, 0.6929, 0.9611], ["O", 0.8794, 0.3712, 0.9926], ["O", 0.6355, 0.2995, 0.8134], ["O", 0.219, 0.6435, 0.7229], ["Ta", 0.4847, 0.6178, 0.5704], ["Ta", 0.8695, 0.3725, 0.5012], ["O", 0.4613, 0.9703, 0.479], ["O", 0.788, 0.2414, 0.4739], ["Zr", 0.3378, 0.8848, 0.515], ["Ta", 0.0687, 0.0329, 0.6885], ["O", 0.0157, 0.4601, 0.921], ["Ta", 0.1581, 0.9537, 0.776], ["O", 0.5093, 0.4456, 0.9058], ["O", 0.3792, 0.87, 0.9876], ["O", 0.9666, 0.6163, 0.7084], ["O", 0.3147, 0.8981, 0.7352], ["O", 0.0149, 0.0727, 0.4673], ["O", 0.5021, 0.6776, 0.8814], ["Ta", 0.4233, 0.0373, 0.8566], ["O", 0.2236, 0.3709, 0.7241], ["O", 0.6364, 0.681, 0.556], ["O", 0.5138, 0.8338, 0.7669], ["O", 0.4849, 0.2102, 0.8788], ["O", 0.6714, 0.2071, 0.6456], ["O", 0.8758, 0.8809, 0.4456], ["O", 0.184, 0.9856, 0.5159], ["O", 0.6978, 0.7168, 0.8165], ["O", 0.7549, 0.9653, 0.7826], ["O", 0.2955, 0.0566, 0.7976], ["Ta", 0.3559, 0.7205, 0.75], ["O", 0.4535, 0.6317, 0.7153], ["O", 0.8956, 0.423, 0.8424], ["O", 0.3865, 0.1361, 0.6394], ["O", 0.9841, 0.2551, 0.5267], ["O", 0.8578, 0.8581, 0.8679], ["Zr", 0.2577, 0.2552, 0.7701], ["O", 0.9522, 0.3348, 0.646], ["Ta", 0.9099, 0.351, 0.894], ["Zr", 0.8093, 0.2596, 0.6788], ["O", 0.705, 0.5131, 0.9635], ["O", 0.6178, 0.1164, 0.4429], ["O", 0.2457, 0.2852, 0.9066], ["O", 0.8166, 0.4809, 0.7682], ["O", 0.7526, 0.6119, 0.888], ["Ta", 0.4461, 0.0125, 0.7517], ["O", 0.2218, 0.0505, 0.9645], ["O", 0.2309, 0.7411, 0.8982], ["O", 0.1515, 0.1833, 0.663], ["O", 0.1279, 0.6244, 0.4404], ["O", 0.1922, 0.4594, 0.6486], ["Ta", 0.1155, 0.1448, 0.5103], ["O", 0.5225, 0.4849, 0.5374], ["O", 0.7478, 0.4444, 0.6827], ["O", 0.9965, 0.4563, 0.4727], ["O", 0.5365, 0.9969, 0.8981], ["O", 0.7565, 0.2907, 0.9138], ["O", 0.5342, 0.5694, 0.4636], ["Ta", 0.3674, 0.3635, 0.8766], ["Zr", 0.3572, 0.5057, 0.6765], ["Ta", 0.956, 0.3555, 0.7862], ["O", 0.0118, 0.6482, 0.8704], ["Ta", 0.6678, 0.5666, 0.5039], ["O", 0.7385, 0.1022, 0.8618], ["Zr", 0.9131, 0.037, 0.857], ["Ta", 0.6967, 0.1691, 0.7903], ["O", 0.4037, 0.1758, 0.7358], ["Ta", 0.2586, 0.0665, 0.6088], ["Ta", 0.1424, 0.1282, 0.9189]]}, "structure_after_r2scan": {"lattice_angstrom": [[10.88, 0.0, 0.0], [0.0, 10.88, 0.0], [0.0, 0.0, 31.832]], "sites_fractional": [["Si", 0.9696, 0.9863, 0.424], ["Si", 0.2762, 0.2807, 0.425], ["Si", 0.0282, 0.5225, 0.4246], ["Si", 0.2242, 0.7329, 0.4232], ["Si", 0.5108, 0.0179, 0.4297], ["Si", 0.7215, 0.2173, 0.4247], ["Si", 0.475, 0.488, 0.4233], ["Si", 0.7748, 0.7733, 0.4304], ["Si", 0.1263, 0.3755, 0.3832], ["Si", 0.3739, 0.1255, 0.3857], ["Si", 0.1181, 0.8789, 0.3841], ["Si", 0.3686, 0.6273, 0.3819], ["Si", 0.6239, 0.3751, 0.3864], ["Si", 0.8651, 0.1219, 0.3809], ["Si", 0.6209, 0.8713, 0.3888], ["Si", 0.8737, 0.626, 0.387], ["Si", 0.9982, 0.2486, 0.3418], ["Si", 0.2486, 0.001, 0.3425], ["Si", 0.997, 0.7489, 0.3417], ["Si", 0.2487, 0.4993, 0.3397], ["Si", 0.5005, 0.2502, 0.342], ["Si", 0.7418, 0.9927, 0.341], ["Si", 0.5007, 0.7505, 0.3423], ["Si", 0.7499, 0.4996, 0.3433], ["Si", 0.125, 0.125, 0.2991], ["Si", 0.375, 0.375, 0.2991], ["Si", 0.125, 0.625, 0.2991], ["Si", 0.375, 0.875, 0.2991], ["Si", 0.625, 0.125, 0.2991], ["Si", 0.875, 0.375, 0.2991], ["Si", 0.625, 0.625, 0.2991], ["Si", 0.875, 0.875, 0.2991], ["Si", 0.0, 0.0, 0.2563], ["Si", 0.25, 0.25, 0.2563], ["Si", 0.0, 0.5, 0.2563], ["Si", 0.25, 0.75, 0.2563], ["Si", 0.5, 0.0, 0.2563], ["Si", 0.75, 0.25, 0.2563], ["Si", 0.5, 0.5, 0.2563], ["Si", 0.75, 0.75, 0.2563], ["Si", 0.125, 0.375, 0.2136], ["Si", 0.375, 0.125, 0.2136], ["Si", 0.125, 0.875, 0.2136], ["Si", 0.375, 0.625, 0.2136], ["Si", 0.625, 0.375, 0.2136], ["Si", 0.875, 0.125, 0.2136], ["Si", 0.625, 0.875, 0.2136], ["Si", 0.875, 0.625, 0.2136], ["Si", 0.0, 0.25, 0.1709], ["Si", 0.25, 0.0, 0.1709], ["Si", 0.0, 0.75, 0.1709], ["Si", 0.25, 0.5, 0.1709], ["Si", 0.5, 0.25, 0.1709], ["Si", 0.75, 0.0, 0.1709], ["Si", 0.5, 0.75, 0.1709], ["Si", 0.75, 0.5, 0.1709], ["Si", 0.125, 0.125, 0.1282], ["Si", 0.375, 0.375, 0.1282], ["Si", 0.125, 0.625, 0.1282], ["Si", 0.375, 0.875, 0.1282], ["Si", 0.625, 0.125, 0.1282], ["Si", 0.875, 0.375, 0.1282], ["Si", 0.625, 0.625, 0.1282], ["Si", 0.875, 0.875, 0.1282], ["Si", 0.0032, 0.9988, 0.085], ["Si", 0.2499, 0.248, 0.0856], ["Si", 0.0026, 0.5015, 0.0851], ["Si", 0.2489, 0.7475, 0.0856], ["Si", 0.5048, 0.9999, 0.0854], ["Si", 0.752, 0.2445, 0.0858], ["Si", 0.5042, 0.5002, 0.0862], ["Si", 0.7488, 0.7493, 0.0842], ["Si", 0.1321, 0.379, 0.0424], ["Si", 0.378, 0.1235, 0.0437], ["Si", 0.1263, 0.872, 0.0418], ["Si", 0.3805, 0.6268, 0.0443], ["Si", 0.6274, 0.3705, 0.0444], ["Si", 0.8769, 0.121, 0.0417], ["Si", 0.6284, 0.8787, 0.0402], ["Si", 0.8775, 0.6255, 0.0415], ["Si", 0.9864, 0.2698, 0.004], ["Si", 0.2767, 0.9762, 0.0027], ["Si", 0.9796, 0.7723, 0.9989], ["Si", 0.2825, 0.4827, 0.0017], ["Si", 0.4809, 0.2701, 0.0025], ["Si", 0.7751, 0.98, 0.9964], ["Si", 0.4803, 0.7712, 0.0011], ["Si", 0.7745, 0.4713, 0.0037], ["O", 0.3608, 0.9823, 0.5736], ["O", 0.4379, 0.6148, 0.626], ["O", 0.8813, 0.2158, 0.8051], ["O", 0.1513, 0.0302, 0.6385], ["O", 0.394, 0.8759, 0.839], ["O", 0.3812, 0.3754, 0.9872], ["O", 0.9128, 0.1375, 0.6858], ["Ta", 0.6061, 0.5894, 0.9194], ["O", 0.5401, 0.208, 0.9606], ["Ta", 0.7075, 0.8398, 0.7696], ["O", 0.0739, 0.9449, 0.7226], ["O", 0.8762, 0.8734, 0.9837], ["Ta", 0.6354, 0.147, 0.9146], ["O", 0.7645, 0.7275, 0.7274], ["O", 0.2395, 0.5549, 0.9596], ["O", 0.7258, 0.0411, 0.9521], ["O", 0.9445, 0.7398, 0.786], ["Ta", 0.3527, 0.7109, 0.857], ["O", 0.0472, 0.0131, 0.8115], ["Zr", 0.5003, 0.2344, 0.676], ["O", 0.2176, 0.2313, 0.47], ["O", 0.0336, 0.9933, 0.9013], ["O", 0.6987, 0.2182, 0.7423], ["Ta", 0.8609, 0.6852, 0.8448], ["O", 0.3615, 0.3501, 0.8208], ["Ta", 0.8338, 0.5689, 0.7384], ["O", 0.7529, 0.4754, 0.4618], ["O", 0.9406, 0.3855, 0.7426], ["O", 0.7302, 0.7184, 0.4756], ["O", 0.1134, 0.2995, 0.8088], ["O", 0.1953, 0.8074, 0.7881], ["Ta", 0.0911, 0.6718, 0.7646], ["O", 0.2845, 0.5351, 0.8754], ["O", 0.5349, 0.0527, 0.6997], ["O", 0.3733, 0.7394, 0.5438], ["O", 0.439, 0.404, 0.6839], ["O", 0.3805, 0.652, 0.7998], ["O", 0.7801, 0.4712, 0.5383], ["O", 0.0401, 0.7126, 0.9563], ["O", 0.0286, 0.224, 0.9565], ["O", 0.2769, 0.7956, 0.4649], ["O", 0.3765, 0.3836, 0.4401], ["Ta", 0.1269, 0.6155, 0.9173], ["O", 0.9981, 0.2042, 0.8814], ["O", 0.0913, 0.5377, 0.7966], ["O", 0.1954, 0.1969, 0.5608], ["O", 0.1581, 0.1459, 0.7405], ["O", 0.542, 0.0836, 0.8035], ["Ta", 0.0808, 0.4233, 0.686], ["O", 0.2713, 0.061, 0.8802], ["O", 0.5443, 0.6985, 0.9617], ["O", 0.8806, 0.3709, 0.9859], ["O", 0.6493, 0.3301, 0.8204], ["O", 0.2394, 0.6759, 0.7233], ["Ta", 0.4868, 0.639, 0.5693], ["Ta", 0.8652, 0.377, 0.4982], ["O", 0.4549, 0.9782, 0.4751], ["O", 0.7903, 0.2457, 0.4693], ["Zr", 0.3328, 0.8967, 0.5122], ["Ta", 0.0747, 0.0974, 0.6877], ["O", 0.0317, 0.4664, 0.9259], ["Ta", 0.1646, 0.9834, 0.7724], ["O", 0.5087, 0.453, 0.9062], ["O", 0.3765, 0.8731, 0.985], ["O", 0.0009, 0.5983, 0.716], ["O", 0.3273, 0.9278, 0.7349], ["O", 0.0161, 0.0719, 0.463], ["O", 0.4988, 0.6879, 0.8824], ["Ta", 0.4255, 0.0456, 0.8546], ["O", 0.2087, 0.4184, 0.7316], ["O", 0.6371, 0.6973, 0.5524], ["O", 0.5356, 0.8686, 0.7612], ["O", 0.4825, 0.2136, 0.8786], ["O", 0.6649, 0.2633, 0.6544], ["O", 0.8752, 0.8811, 0.4419], ["O", 0.1752, 0.9928, 0.5185], ["O", 0.6996, 0.7367, 0.813], ["O", 0.7831, 0.9803, 0.7882], ["O", 0.3087, 0.0794, 0.7963], ["Ta", 0.3765, 0.7536, 0.752], ["O", 0.4687, 0.6682, 0.7148], ["O", 0.9035, 0.4115, 0.8597], ["O", 0.3848, 0.1864, 0.6305], ["O", 0.978, 0.2557, 0.5233], ["O", 0.8662, 0.8479, 0.8607], ["Zr", 0.2627, 0.2909, 0.7709], ["O", 0.9267, 0.401, 0.6614], ["Ta", 0.9237, 0.3342, 0.9121], ["Zr", 0.7986, 0.2942, 0.693], ["O", 0.7119, 0.5162, 0.9601], ["O", 0.6165, 0.1201, 0.4394], ["O", 0.2417, 0.2848, 0.9037], ["O", 0.8379, 0.5338, 0.7967], ["O", 0.7444, 0.6227, 0.885], ["Ta", 0.4553, 0.0448, 0.7499], ["O", 0.212, 0.0519, 0.964], ["O", 0.2243, 0.7531, 0.8938], ["O", 0.1291, 0.2603, 0.6712], ["O", 0.1271, 0.627, 0.4382], ["O", 0.1824, 0.5164, 0.6529], ["Ta", 0.1102, 0.1508, 0.5059], ["O", 0.5175, 0.5017, 0.5377], ["O", 0.7278, 0.4693, 0.7119], ["O", 0.9938, 0.4568, 0.4696], ["O", 0.539, 0.9984, 0.8951], ["O", 0.7573, 0.2793, 0.9184], ["O", 0.5313, 0.5675, 0.4618], ["Ta", 0.3669, 0.3714, 0.8782], ["Zr", 0.3553, 0.5559, 0.6772], ["Ta", 0.9624, 0.3713, 0.8038], ["O", 0.0089, 0.642, 0.8704], ["Ta", 0.6649, 0.5726, 0.5018], ["O", 0.7375, 0.1073, 0.8617], ["Zr", 0.91, 0.0276, 0.8534], ["Ta", 0.7017, 0.1908, 0.8013], ["O", 0.4079, 0.2113, 0.7364], ["Ta", 0.2705, 0.0979, 0.6], ["Ta", 0.1408, 0.1193, 0.9151]]}, "definitions": "The barrier for holes is the channel's valence edge less the insulator's, and that for electrons is the insulator's conduction edge less the channel's. By our own rule, the glass's valence edge passes over one filled level for every 20 anions, which in oxides usually puts it 0.2 to 0.7 eV under the highest, and with nitrogen can put it further. Its conduction edge passes over up to as many empty levels that are spread over fewer than ten atoms.", "run_times": ["r²SCAN and HSE06 on the channel's crystal in our DFT code (8 atoms): 26 s on 16 vCPUs (Intel Xeon).", "melt, quench and vibrations of the glass with PET-MAD, 6 runs (102 atoms): 1,715 to 2,335 s each on 4 vCPUs (AMD EPYC).", "r²SCAN relaxation of the glass in our DFT code, 6 runs (102 atoms): 155 to 706 s each on 16 vCPUs (AMD EPYC, Intel Xeon).", "levels of the glass in our DFT code, once with HSE06 and twice with dielectric-dependent PBE0, 6 runs (102 atoms): 249 to 494 s each on 16 vCPUs (AMD EPYC, Intel Xeon).", "melt and quench of the insulator on the channel with PET-MAD, 10 runs (206 atoms): 583 to 1,269 s each on 16 vCPUs (AMD EPYC, Intel Xeon).", "r²SCAN relaxation of the stack in our DFT code, 10 runs (206 atoms): 92 to 296 s each on 16 vCPUs (AMD EPYC, Intel Xeon)."]}